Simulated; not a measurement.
{"formula": "Sr2VMoO6", "space_group": "I4/mmm", "property": "magnetic ordering temperature, exchange couplings and magnons", "method": {"name": "r²SCAN linear response, with a classical Monte Carlo", "program": "Our DFT code and UppASD 6.0.2", "known_error": "On insulators it came within a fifth of the measured ordering temperature for 10 of 16 in our first test, but within a quarter for only 3 of 11 in a second, where it gave 0.5 to 5 times the measured one."}, "notes": ["These values belong to the calculated collinear order, which may well not be the real one, and another order would have others.", "The spins are turned slightly, with all the electrons free to relax, and the energy is mapped on E = −Σ J e·e over pairs of unit vectors, so a positive J favours parallel spins.", "The response is on a k-mesh of 250 points, with 412 empty bands and a smearing of 0.1 eV.", "The response leaves out the U with which the crystal was relaxed.", "The Curie–Weiss temperature is much rougher than an ordering temperature, and can have the wrong sign where couplings compete.", "An element's sites are numbered as they come in the structure.", "The remaining notes are on the crystal's structure and ground state.", "In r²SCAN+U, our DFT code puts Mo₂O₃, of which our lists have no measured sample, 0.2 eV per Mo below a mixture of Mo and MoO₂, with the metal at its fitted energy. VASP, whose U acts on other orbitals, puts it 0.1 eV above. So the energy of a reaction in which trivalent Mo changes its valence is unsure by a few tenths of an eV per Mo, which can bear on the energy above the hull.", "The gap in r²SCAN+U may be too narrow, but a U on Mo or W can also open a gap in a crystal that is really a metal.", "r²SCAN+U can choose the wrong magnetic order, or give one to a crystal that really has none."], "caution": "Some of these results are doubtful; see the notes after them.", "structure": {"cell": {"a": 7.856, "c": 7.924}, "sites": [["Sr", "8f", 0.25, 0.25, 0.25], ["V", "4c", 0, 0.5, 0], ["Mo", "2a", 0, 0, 0], ["Mo", "2b", 0, 0, 0.5], ["O", "4d", 0, 0.5, 0.25], ["O", "4e", 0, 0, 0.2436], ["O", "8i", 0.2443, 0, 0], ["O", "8j", 0.2479, 0.5, 0]], "relaxed_in": "r²SCAN+U (U = 1 eV on V and 2.7 eV on Mo)", "starting_structure": "a calculated one from the Materials Project"}, "values": {"neel_temperature_K": null}, "ground_state": {"method": "r²SCAN+U", "program": "our DFT code", "energy_above_hull_meV_per_atom": 23, "magnetic_order": "antiferromagnetic"}, "notes_on_the_results": {"notes": ["Since this calculation closes the gap, none of the figures below is given as a value.", "In this calculation it is a metal, although the ground state has a gap, so what follows are a metal's couplings and may be far from the insulator's. Its spins are V 1.23 μB, with what they induce around them. The moment on Mo2 (0.77 μB) counts as induced, and not as a spin.", "The chief couplings in meV, each with the first atom's number of such neighbours and how their spins lie: V–V +1.2 (2 at 3.96 Å, opposed), −60.5 (4 at 5.55 Å, parallel), −0.7 (8 at 6.82 Å, opposed), +28.1 (4 at 7.86 Å, parallel), +3.6 (2 at 7.92 Å, parallel), +10.8 (4 at 11.11 Å, parallel). They are chosen by strength, number and nearness, and the strongest left out is V–V −8.0 (8 at 12.42 Å, parallel).", "All of one atom's couplings add up to: V −103 meV. In such a sum each counts as positive where it favours this order. The model fades them out between 7 and 14 Å, and each sum is of the faded ones, though the chief couplings are given whole. In the model, parallel spins lie 7.7 meV per spin above this order, with the structure held.", "Cooled in UppASD, the model ends in another collinear order, 240 meV per spin below this order. In that state the V–V pairs at 5.55 Å that are parallel in this order have a mean cosine of −1.00, and the V–V pairs at 12.42 Å that are parallel in this order have a mean cosine of −1.00.", "In a classical Monte Carlo (UppASD) the cooled state orders at 942 K, against 1470 K in mean field. That state isn't the collinear order that was calculated. Couplings from small turns may not hold so far from the calculated order, so they suggest only that turning some spins would lower it. The Curie–Weiss temperature is −457 K.", "The remaining notes are on the crystal's structure and ground state.", "Another structure of this formula, one built by analogy with a form of Sr₂MnMoO₆, in space group I4/m, lies 15 meV per atom below the crystal.", "The lowest calculated mixture of competing phases rests on the fitted energy of Mo, with which that metal's compounds are usually off by 0.1 eV for each of its atoms, and seldom by over 0.3. Alloys and other metal-rich compounds of Mo are left out in r²SCAN+U, and one of them might lower the mixture."]}, "run_times": {"this_property": ["Our DFT code, r²SCAN single point (40 atoms, 36 k-points, spin-polarised, light settings): 34 s on 16 vCPUs (AMD EPYC).", "Our DFT code, r²SCAN single point with exchange couplings (40 atoms, 250 k-points, spin-polarised): 64 min on 32 vCPUs (AMD EPYC).", "UppASD, classical Heisenberg Monte Carlo temperature scan with the model's ground state (4 spins and 196 couplings per cell, supercells of some thousands of spins): 85 s on 16 vCPUs (AMD EPYC).", "Together these used 35 vCPU-hours."]}}